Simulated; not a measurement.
{"property": "adsorption energy", "adsorbate": "C4F8", "adsorbate_name": "octafluorocyclobutane", "adsorbate_formula": "C4F8", "surface": "bare anatase TiO₂(101)", "series": ["Adsorption of the fluorocarbons on bare anatase TiO₂(101), changing the carbon frame", "Adsorption of C4F8 on bare oxides, changing the oxide"], "definition": "The energy of the slab with one adsorbate, less those of the relaxed clean slab and the free adsorbate, so that a negative one means binding. It has no zero-point, thermal or spin–orbit term.", "method": "Plane-wave PAW DFT, with a dipole correction and Gaussian smearing of 0.01 eV, extrapolated to none. r²SCAN+rVV10 relaxed the slabs at a cutoff of 570 eV with the Γ point. rev-vdW-DF2, RPBE-D3, HSE06-D3 and ωB97M-V are self-consistent single points on those structures, at 510 eV (570 for ωB97M-V). D3 is the dftd3 library's, with zero damping for RPBE and Becke–Johnson damping for HSE06. The free adsorbate is in a box, at Γ, relaxed from a conformer that the learned potential OrbMol chose. The DFT code's cutoffs are the middle of a smooth edge, and its single points have its search for lower electronic states. The slab's runs have no spin, and that with the adsorbate was tested for a magnetic state.", "slab": "The slab was cut from the bulk crystal, with 4 corrugated layers, of which the lowest is held. Its back is bare and relaxed. Its cell has 96 O and 48 Ti, and one adsorbate on one side, which is 0.86 per nm².", "search": "The learned potential PET-MAD with D3 and another learned potential proposed poses from 240 starts and 48 further moves. DFT took a few steps in 10 trials, and went on to relax 4. The search was for the whole molecule, and didn't look for its reactions, whose products may lie much lower. Starts were put in contact, so a barrier may lie between the gas and a structure here.", "known_errors": "Against 25 measured energies of small molecules on bare MgO, TiO₂ and ZnO, r²SCAN+rVV10 passed our check. It missed them by 0.12 eV on average (20% of their mean), always binding too strongly, and changes between like cases by 0.08 eV (23%). The other methods' errors in the energies were 9% in rev-vdW-DF2, 17% in RPBE-D3, 24% in HSE06-D3 and 19% in ωB97M-V. None of those adsorbates had F, so this case counts as unchecked. In 76 adsorptions of molecules on silicon and, less often, its oxide and nitride, mostly weak ones, the mean differences from our values corrected to CCSD(T) were 8% (0.05 eV) for r²SCAN+rVV10, 10% for rev-vdW-DF2, 12% for ωB97M-V, 15% for RPBE-D3 and 17% for HSE06-D3. In 70 random cases, two searches that were at least as thorough as this one differed by over 0.05 eV in five (by up to 1.2 eV, or about 50%), and in a sixth only one of them found a minimum with the molecule whole. So a lower structure is missed in a few per cent or more. In 25 cases, 1.3 to 2 times the area moved the energy by 0.02 eV on average (1%), and 0.19 at most. In 27 cases on nine crystalline faces, a slab half as thick again moved it by 0.01 eV on average (1%) and 0.08 at most, but on rutile TiO₂(110) the thickness moved it by up to 0.3 eV (12%).", "adsorption_energy_eV": {"r²SCAN+rVV10": -0.51, "rev-vdW-DF2": -0.33, "RPBE-D3": -0.24, "HSE06-D3": -0.41, "ωB97M-V": -0.51}, "agreement": "The 5 functionals agree on the sign. They span 0.27 eV, or 53% of r²SCAN+rVV10's value.", "in_r²SCAN+rVV10": {"geometry": {"about": "A bond here is a distance within 0.4 Å of the sum of two covalent radii, or 0.3 Å with H.", "binding": "1 of its F is bonded to 1 Ti of the surface.", "bonds_to_the_surface": {"adsorbate F (which had bonds to 1 C) to surface Ti (which had bonds to 5 O)": {"ang": [2.44], "bond_index_ICOBI": [0.09]}}, "height_of_its_lowest_F_over_the_outermost_O_ang": 1.46, "its_most_changed_bonds_free_and_adsorbed_ang": {"C–F": [[1.34, 1.36], [1.34, 1.328], [1.34, 1.331], [1.34, 1.331]]}, "largest_move_in_the_slab_but_for_H_ang": {"O": 0.04}, "shortest_distance_to_its_periodic_images_ang": 6.22}, "parts_of_the_energy_eV": {"straining_the_slab": 0.01, "straining_the_adsorbate": 0.02, "between_its_periodic_images_without_the_slab": 0.0, "joining_the_two_in_those_shapes": -0.54}, "rVV10's_term_within_the_whole_eV": -0.29, "bader_charges_e": {"net_on_the_adsorbate's_atoms": -0.01, "at_its_closest_bonds_before_and_after": {"adsorbate F (which had bonds to 1 C)": [-0.65, -0.68], "surface Ti (which had bonds to 5 O)": [2.29, 2.31]}}, "dipole_of_the_free_adsorbate_debye": 0.0, "shift_of_the_vacuum_level_on_adsorption_eV": -0.2, "other_relaxed_structures": [{"binding": "Its F is near enough to the surface's Ti for a long or partial bond.", "closest_bonds": ["adsorbate F (which had bonds to 1 C) to surface Ti (which had bonds to 5 O), 2.75 Å"], "energy_from_the_same_zero_eV": -0.51}], "structure": {"about": "In Å, from the slab's nearest atom, with z along the outward normal.", "cell_ang": [[11.325, 0.0, 0.0], [0.0, 10.247, 0.0], [0.0, 0.0, 34.0]], "adsorbate": ["F -1.63 0.47 3.19", "C -0.38 0.03 3.36", "F -0.02 -0.77 2.32", "C -0.15 -0.64 4.76", "F -1.25 -0.92 5.45", "F 0.63 -1.73 4.67", "C 0.65 0.63 5.22", "F 1.85 0.40 5.74", "F -0.07 1.41 6.04", "C 0.64 1.16 3.74", "F 0.22 2.41 3.60", "F 1.83 0.99 3.14"], "nearest_atoms_of_the_slab": ["Ti 0.00 0.00 0.00", "O -0.01 1.62 0.86", "O -1.90 -0.49 0.17", "O 1.90 -0.49 0.18", "O 3.77 1.61 0.85", "O 0.00 -1.95 -0.56", "O -3.77 1.61 0.85", "O -1.89 -3.51 0.85", "O 1.89 -3.51 0.85", "Ti -1.89 -2.33 -0.56", "Ti 1.89 -2.34 -0.56", "Ti 3.78 0.01 -0.02", "Ti -3.78 0.01 -0.03"]}}, "orbital_levels_from_the_vacuum_eV": {"about": "A thin slab's edges differ from a thick crystal's, and may be those of either face. An empty level within 1.2 eV of the vacuum is left out.", "r²SCAN+rVV10": {"clean_slab_over_the_whole_zone": {"highest_filled": -7.73, "lowest_empty": -4.96}, "free_adsorbate": {"highest_filled": -8.22, "lowest_empty": -1.9}, "clean_slab_on_the_mesh": {"highest_filled": -7.85, "lowest_empty": -4.96}, "with_the_adsorbate_on_the_mesh": {"highest_filled": -7.65, "lowest_empty": -4.76, "shares_of_those_on_the_adsorbate": [0.0, 0.0]}}, "HSE06": {"clean_slab_over_the_whole_zone": {"highest_filled": -8.46, "lowest_empty": -4.55}, "free_adsorbate": {"highest_filled": -9.23, "lowest_empty": -1.52}, "clean_slab_on_the_mesh": {"highest_filled": -8.58, "lowest_empty": -4.55}, "with_the_adsorbate_on_the_mesh": {"highest_filled": -8.39, "lowest_empty": -4.36, "shares_of_those_on_the_adsorbate": [0.0, 0.0]}}}, "runs_below": "They are those on the slab with its adsorbate, and any that ran out of memory. The references' had like inputs, and are left out with their warnings. The first steps were stopped after six on purpose, which the DFT code can call a failure.", "run_times": ["relaxations with a learned potential, and not DFT (156 atoms): 20 s on one shared H100.", "search for poses with the learned potential PET-MAD-S 1.6.0 and D3 (156 atoms): 2,161 s on 16 vCPUs (AMD EPYC).", "r²SCAN+rVV10 first steps from several poses in the DFT code, 3 runs (156 atoms): 271 to 529 s each on 8 vCPUs (AMD EPYC).", "r²SCAN+rVV10 relaxation, 3 runs (156 atoms): 46 to 460 s each on 8 vCPUs (AMD EPYC).", "r²SCAN+rVV10 single point, 2 runs (156 atoms): 269 to 438 s each on 8 vCPUs (AMD EPYC).", "rev-vdW-DF2 and RPBE single points (156 atoms): 69 s on 8 vCPUs (AMD EPYC).", "HSE06 single point (156 atoms): 16 s on one H200.", "ωB97M-V single point (156 atoms): 28 s on one H200."]}